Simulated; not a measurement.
{"formula": "C24H24MnN6O10", "space_group": "P-1", "property": "orbital make-up of the electronic states", "method": {"name": "r²SCAN+rVV10, with Löwdin's projections of the states", "program": "our DFT code", "known_error": "In our tests on 61 crystals, our DFT code and VASP agreed within 0.05 eV on a centre and 1 point on a share nine times in ten, but another choice of orbitals often changes a share by 10 to 60% of itself, and typically moves a centre by 0.1 eV, or by 0.3 for an early metal's d and 0.7 for a metal's p."}, "notes": ["Our DFT code projects the states on free atoms' orbitals, made orthogonal by Löwdin's method, and our own script averages over energy, so counts and shares are approximate.", "A shell's centre is the mean energy of the middle 80% of its filled states, over all its element's atoms, and its marks are the means around their 10% and 90% points. Its count includes its share of the bonds, so a formally empty shell has one too.", "Energies are from the valence-band top, and states are counted down to −12 eV. A shell may have gaps between its marks, so its centre is a mean and needn't be a level. Weight in a distant band can pull a mark far out, and the centre too.", "The shares of the highest filled and the lowest empty state are means over any states that are degenerate with them. Those within 0.3 eV can differ, since a flatter band nearby can outweigh that state.", "The rest of the states lies in shells that aren't named, such as most elements' outer s, or in no orbital, as between the atoms. Most metals' empty p shells aren't projected on, so their neighbours' counts and shares take in part of that weight.", "The remaining notes are on the crystal's structure and ground state.", "Without a U, the gap in r²SCAN+rVV10 of a compound with moments on an open d shell can be several times too narrow.", "r²SCAN+rVV10 can choose the wrong magnetic order, or give one to a crystal that really has none."], "caution": "Some of these results are doubtful; see the notes after them.", "structure": {"cell": {"a": 7.311, "b": 8.94, "c": 10.068, "alpha": 74.75, "beta": 71.91, "gamma": 81.34}, "sites": [["N", "2i", 0.0759, 0.848, 0.8467], ["N", "2i", 0.2304, 0.5439, 0.5696], ["N", "2i", 0.3452, 0.1953, 0.8229], ["H", "2i", 0.0469, 0.0251, 0.674], ["H", "2i", 0.1146, 0.6547, 1.0031], ["H", "2i", 0.1317, 0.8586, 0.4996], ["H", "2i", 0.164, 0.7886, 0.2071], ["H", "2i", 0.2019, 0.4718, 0.8434], ["H", "2i", 0.2924, 0.4402, 0.6134], ["H", "2i", 0.2854, 0.5795, 0.16], ["H", "2i", 0.2828, 0.2496, 0.5568], ["H", "2i", 0.3349, 0.8788, 0.094], ["H", "2i", 0.3963, 0.3676, 0.03], ["H", "2i", 0.3985, 0.0415, 0.4266], ["H", "2i", 0.4523, 0.0989, 0.1634], ["Mn", "1a", 0, 0, 0], ["C", "2i", 0.0815, 0.9012, 0.708], ["C", "2i", 0.1196, 0.6954, 0.8908], ["C", "2i", 0.1291, 0.8086, 0.6099], ["C", "2i", 0.1688, 0.5938, 0.8015], ["C", "2i", 0.1749, 0.6495, 0.6567], ["C", "2i", 0.2055, 0.5628, 0.4369], ["C", "2i", 0.279, 0.4304, 0.3662], ["C", "2i", 0.3094, 0.4612, 0.2178], ["C", "2i", 0.3121, 0.2781, 0.4412], ["C", "2i", 0.3718, 0.3426, 0.1454], ["C", "2i", 0.3754, 0.1598, 0.3678], ["C", "2i", 0.4049, 0.1913, 0.2203], ["O", "2i", 0.1242, 0.6821, 0.3801], ["O", "2i", 0.1734, 0.1834, 0.8252], ["O", "2i", 0.2025, 0.8557, 0.1101], ["O", "2i", 0.4082, 0.1148, 0.9231], ["O", "2i", 0.4466, 0.2877, 0.7216]], "relaxed_in": "r²SCAN+rVV10", "starting_structure": "a measured one from the Crystallography Open Database"}, "values": {"filled_shells": {"N 2p": {"electrons_per_atom": 2.8, "centre_eV": -6.85, "lower_mark_eV": -10.3, "upper_mark_eV": -2.4}, "H 1s": {"electrons_per_atom": 0.6, "centre_eV": -7.27, "lower_mark_eV": -10.7, "upper_mark_eV": -4.4}, "Mn 3d": {"electrons_per_atom": 5.2, "centre_eV": -1.96, "lower_mark_eV": -4.7, "upper_mark_eV": -0.2}, "C 2p": {"electrons_per_atom": 2.6, "centre_eV": -5.93, "lower_mark_eV": -10.1, "upper_mark_eV": -2.3}, "O 2p": {"electrons_per_atom": 4.6, "centre_eV": -5.02, "lower_mark_eV": -9.6, "upper_mark_eV": -2.3}}, "shares_within_0.3_eV_of_the_valence_band_top_percent": {"Mn 3d": 62, "N 2p": 16, "O 2p": 9, "C 2p": 2, "H 1s": 2, "the rest": 9}, "shares_within_0.3_eV_of_the_conduction_band_bottom_percent": {"C 2p": 68, "O 2p": 14, "N 2p": 12, "Mn 3d": 2, "the rest": 4}, "shares_of_the_highest_filled_state_percent": {"Mn 3d": 62, "N 2p": 16, "O 2p": 9, "C 2p": 2, "H 1s": 2, "the rest": 9}, "shares_of_the_lowest_empty_state_percent": {"C 2p": 68, "O 2p": 13, "N 2p": 10, "Mn 3d": 4, "H 1s": 1, "the rest": 4}, "other_spins_edge_below_the_valence_band_top_eV": 1.88, "other_spins_edge_above_the_conduction_band_bottom_eV": 0.1, "top_and_bottom_have_opposite_spins": true}, "ground_state": {"method": "r²SCAN+rVV10", "program": "our DFT code", "energy_above_hull_meV_per_atom": 302, "magnetic_order": "ferromagnetic", "kind_of_order_is_decided_in_this_method": false}, "notes_on_the_results": {"notes": ["What a shell has below the lowest energy that is counted, as in the 2s bands of N, O and F, is left out, so its count can be short. That limit may run through a band here, so the marks and centres of N 2p, H 1s and C 2p may depend on it.", "The remaining notes are on the crystal's structure and ground state.", "Its volume ends 6% smaller than in the measured structure from which it began. The calculation leaves out thermal and zero-point expansion.", "The magnetic order is undecided, since the lowest states are too close to rank with confidence. The spins lie 7.3 Å or more apart and hardly couple, so they would be paramagnetic at all but the lowest temperatures."]}, "run_times": {"this_property": ["Our DFT code, r²SCAN+rVV10 single point with density of states (65 atoms, 36 k-points, 336-point k-mesh for the density of states, spin-polarised): 4.5 min on 16 vCPUs (AMD EPYC)."]}}